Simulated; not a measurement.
{"formula": "BiCdVO5", "space_group": "Pna2_1", "property": "effective masses", "method": {"name": "r²SCAN without spin–orbit coupling or phonons, as the bare bands' conductivity masses, averaged over each edge's carriers at 300 K", "program": "The DFT code and BoltzTraP2 26.3.1", "known_error": "Without spin–orbit coupling, masses in compounds of Tl, Pb, Bi, Po or At can be far off, and in our tests on two lead chalcogenides were about four times the measured ones or more."}, "notes": ["A carrier's mass is the harmonic mean over directions.", "The distance to the next band is the least at one k-point, among the states within 0.1 eV of the edge.", "Spin–orbit coupling on its heavy atoms can change the masses markedly.", "The remaining notes are on the crystal's structure and ground state.", "With spin–orbit coupling a gap in r²SCAN is usually too narrow, so it needn't be nearer the real one than the gap without."], "caution": "The crystal's structure or ground state is in some doubt; see the notes after the results.", "values": {"electron_mass_mₑ": 2.8, "electron_masses_by_direction_mₑ": {"along c": 2.1, "along b": 2.8, "along a": 4.3}, "electron_density_of_states_mass_mₑ": 2.7, "effective_density_of_conduction_states_at_300_K_per_cm3": 1.1e+20, "conduction_bottom_at": "Γ", "distance_to_the_next_conduction_band_eV": 0.0, "hole_mass_mₑ": 2.5, "hole_masses_by_direction_mₑ": {"along c": 1.2, "along b": 3.6, "along a": 7.3}, "hole_density_of_states_mass_mₑ": 2.7, "effective_density_of_valence_states_at_300_K_per_cm3": 1.1e+20, "valence_top_at": "Γ", "distance_to_the_next_valence_band_eV": 0.0}, "structure": {"cell": {"a": 14.247, "b": 5.506, "c": 11.712}, "sites": [["Bi", "4a", 0.0861, 0.2465, 0], ["Bi", "4a", 0.1994, 0.7766, 0.1505], ["Cd", "4a", 0.0443, 0.2665, 0.6428], ["Cd", "4a", 0.0878, 0.2899, 0.3009], ["V", "4a", 0.153, 0.8016, 0.4653], ["V", "4a", 0.1565, 0.7745, 0.8155], ["O", "4a", 0.0644, 0.5713, 0.8057], ["O", "4a", 0.0785, 0.0192, 0.1515], ["O", "4a", 0.0869, 0.0664, 0.4642], ["O", "4a", 0.087, 0.5202, 0.1322], ["O", "4a", 0.0932, 0.6018, 0.5459], ["O", "4a", 0.1374, 0.0336, 0.7392], ["O", "4a", 0.1562, 0.6711, 0.3315], ["O", "4a", 0.1639, 0.8675, 0.9564], ["O", "4a", 0.236, 0.3472, 0.0188], ["O", "4a", 0.2412, 0.1401, 0.2763]], "relaxed_in": "r²SCAN", "starting_structure": "a measured one from the Crystallography Open Database"}, "ground_state": {"method": "r²SCAN", "program": "dft", "energy_above_hull_meV_per_atom": 0, "magnetic_order": "none"}, "notes_on_the_results": {"notes": ["The remaining notes are on the crystal's structure and ground state.", "The ground state's band edges weren't searched for again with spin–orbit coupling, so its gap with that may be too wide.", "Without spin–orbit coupling, a wide gap in r²SCAN of an oxide of Bi is typically within about 10% of the measured edge of absorption."]}, "run_times": {"this_property": ["r²SCAN single point with band energies, 5 runs (64 atoms, 12 k-points): from 80 s (bands at 20 k-points) to 18 min (bands at 320 k-points) on 16 vCPUs (Intel Xeon), summing to 40 min.", "BoltzTraP2, band interpolation and Boltzmann transport (64 atoms, 16 bands, 219 irreducible k-points): 3 s on 4 vCPUs (AMD EPYC).", "Together these used 11 vCPU-hours."]}}